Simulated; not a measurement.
{"formula": "K4RuO5", "space_group": "C2", "property": "altermagnetism and spin splitting", "method": {"name": "r²SCAN", "program": "dft", "known_error": "Its classing of a given order agreed with a second analysis for all 137 antiferromagnets in our tests, so it is as sure as the calculated order and structure."}, "notes": ["The remaining notes are on the crystal's structure and ground state.", "r²SCAN can choose the wrong magnetic order, or give one to a crystal that really has none."], "caution": "The crystal's structure or ground state is in some doubt; see the notes after the results.", "values": {"is_altermagnet": false, "largest_spin_moment_within_a_sphere_μB": 0.87}, "structure": {"cell": {"a": 11.13, "b": 5.617, "c": 7.562, "beta": 130.65}, "sites": [["K", "4c", 0.1199, 0, 0.8308], ["K", "4c", 0.1958, 0.5366, 0.6034], ["Ru", "2a", 0, 0.4814, 0], ["O", "2a", 0, 0.1629, 0], ["O", "4c", 0.0731, 0.4926, 0.824], ["O", "4c", 0.1847, 0.6179, 0.2458]], "relaxed_in": "r²SCAN", "starting_structure": "a calculated one from the Alexandria database"}, "ground_state": {"method": "r²SCAN", "program": "dft", "energy_above_hull_meV_per_atom": 25, "magnetic_order": "antiferromagnetic"}, "notes_on_the_results": {"notes": ["In the calculated order, spins are parallel out to 5.62 Å, and opposed in all of the Ru–Ru pairs at 6.23 Å and in none at 6.42 Å. The real crystal's pattern can be another.", "It isn't an altermagnet, since a translation takes one spin's atoms to the other's, which makes the two spins' bands the same at every k-point. None of the orders that were searched is one.", "The remaining notes are on the crystal's structure and ground state.", "The crystal's relaxation began in space group I4 with 10 atoms in the primitive cell, and didn't keep that symmetry.", "The crystal lies 25 meV per atom above another structure of this formula, one built by analogy with a form of K₄MoO₅, in space group P-1.", "Without a U, the gap in r²SCAN of a compound with moments on an open d shell can be several times too narrow.", "The ground state leaves out spin–orbit coupling, which is strong on Ru, and can change or remove the moments, and with them the order and any gap."]}}